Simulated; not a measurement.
{"formula": "BaCoGa", "space_group": "P2_1/m", "property": "magnetocrystalline anisotropy and orbital moments", "method": {"name": "r²SCAN with spin–orbit coupling, in the projected form, by second variation, summed by tetrahedra", "program": "dft", "known_error": "On 20 ferromagnetic metals in our tests, given their measured structures and orders, it had the measured easy direction for 16 and the anisotropy constant within a factor of two for 10, but another order can reverse its sign. r²SCAN has no unique form for spins that can tilt. On 60 random magnets with small cells, in the DFT code but with smearing, older PAW data and coarser k-meshes, the spin–orbit part in its multicollinear form, which we trust less, differed from the projected form's by a median of 21%, and had the other sign for 6. In the projected form, second variation came within 10% of self-consistent runs for 56 of the 58 of those that had both."}, "notes": ["The anisotropy is for 0 K, and includes the dipolar energy. We haven't tested the orbital moments against measurements.", "The remaining notes are on the crystal's structure and ground state.", "r²SCAN puts the magnetic metals Cr, Fe and Co too low in energy beside many of their compounds, so one that has been made can seem unstable, most of all where that element is among its competing phases.", "r²SCAN+rVV10 can give a metal moments that are too large, or that the real one lacks, and can choose the wrong order."], "caution": "Some of these results are doubtful; see the notes after them.", "structure": {"cell": {"a": 4.636, "b": 4.076, "c": 9.324, "beta": 96.35}, "sites": [["Ba", "2e", 0.2189, 0.25, 0.2854], ["Co", "2e", 0.8804, 0.25, 0.9911], ["Ga", "2e", 0.361, 0.25, 0.9167]], "relaxed_in": "r²SCAN+rVV10", "starting_structure": "a calculated one from the Alexandria database"}, "values": {"anisotropy_constant_MJ_per_m3": 0.033, "anisotropy_energy_meV_per_magnetic_atom": 0.018, "easy_axis": "[0.64 0 1]", "hard_axis": "[1 0 −0.11]", "direction_is_clear_of_the_k_point_error": true, "spin_magnetisation_T": 0.17, "orbital_moments_μB": {"spins along [0.64 0 1]": {"Ba": -0.001, "Co": 0.074}, "spins along b": {"Ba": -0.006, "Co": 0.074}}}, "ground_state": {"method": "r²SCAN+rVV10", "program": "dft", "energy_above_hull_meV_per_atom": 167, "magnetic_order": "ferromagnetic"}, "notes_on_the_results": {"notes": ["Spin–orbit coupling is added to the collinear state by second variation. In r²SCAN the spin moments within atomic spheres are Ba −0.05, Co 1.57 μB.", "The easiest direction is [0.64 0 1]. Spins along b cost 0.0183 meV per magnetic atom more, and along [1 0 −0.11], the hardest, 0.1899. The barrier between the first two is K = 0.0335 MJ/m³, to within about 0.0159 from the k-points and how they are summed.", "In meV per magnetic atom, the energy along b less that along [0.64 0 1] is made of +0.043 from spin–orbit coupling in second variation with smearing, +0.007 from removing the smearing and −0.032 from the dipolar fields between the atoms (without a sample's shape). Half the change in each element's spin–orbit energy is Ba −0.088, Co +0.125, Ga +0.008. That splits what two elements cause together equally between them, and would add up to the first part if second order were exact.", "Orbital moments are means over a site's atoms, projected on orthogonalised (Löwdin) atomic orbitals, in second variation, and positive where parallel to the atom's spin.", "The anisotropy field 2|K|/M would be 0.51 T and the hardness 1.24, but no field, magnetic hardness or energy product is given as a value where μ₀M is under 0.2 T.", "The elements' parts nearly cancel, so second variation may be far off a self-consistent result.", "The dipolar part is summed over the spin density of the run without spin–orbit coupling. It leaves out each atom's field on itself, taking an atom to be all the points that lie nearest to it. With touching spheres as the atoms, it would be −0.035 meV per magnetic atom, in place of −0.032.", "In its projected form, r²SCAN sees the spin density only along the direction that is being tested, so a tilt of the spins away from that direction has no exchange field.", "The finest k-mesh has 1,728 points. The directions' energies are summed on it by tetrahedra, which have no smearing but converge more slowly with the k-mesh. The density, the spin and orbital moments and the elements' shares have a Gaussian smearing of 0.1 eV. The PAW data and the cutoff, of 561 eV, are the defaults of the DFT code."]}, "run_times": {"this_property": ["r²SCAN single point (6 atoms, 216 k-points, spin-polarised): 45 s on 4 vCPUs (Intel Xeon).", "NumPy and SciPy, dipolar sum over the spin density: 5 s on 4 vCPUs (Intel Xeon).", "r²SCAN single point with force-theorem magnetic anisotropy, continued from the converged state (6 atoms, 216 k-points, 1,728-point k-mesh for the non-self-consistent bands, spin-polarised): 5.4 min on 4 vCPUs (Intel Xeon).", "Together these used 25 vCPU-minutes."]}}